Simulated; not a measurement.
{"formula": "SbOF3", "space_group": "P-1", "property": "dielectric response", "method": {"name": "r²SCAN perturbation theory for the field, and r²SCAN+rVV10 finite displacements for the vibrations, at 0 K", "program": "dft", "known_error": "In our tests against measurements, in r²SCAN, electronic permittivities of main-group and closed-shell compounds were typically 4% too high (65 crystals), and static ones under 20 were 4% off (85, mostly measured at room temperature)."}, "notes": ["The indices and the reflectance, at normal incidence, hold well below the gap and above the vibrations, and the polarisability is by Clausius and Mossotti's relation. A single permittivity is a mean over directions, and the single index and the reflectance follow from the mean electronic permittivity. The principal indices are listed lowest first, and the birefringence is their spread.", "Tensors have x along a and y in the plane of a and b, and a Born tensor is that of the atom at its site's listed position, with a row for each direction of the field. An element's sites are numbered in the structure's order.", "The listed frequencies are harmonic, at Γ and transverse, with each degenerate set given once. Stability away from Γ wasn't calculated.", "The values leave out spin–orbit coupling.", "The remaining notes are on the crystal's structure and ground state.", "The gap of a halide in r²SCAN+rVV10 is typically 25 to 35% too narrow, by our tests."], "caution": "The crystal's structure or ground state is in some doubt; see the notes after the results.", "values": {"static_permittivity": 5.54, "electronic_permittivity": 2.3, "ionic_permittivity": 3.24, "refractive_index": 1.52, "principal_refractive_indices": [1.453, 1.535, 1.558], "birefringence": 0.106, "reflectance_below_the_gap": 0.042, "electronic_polarisability_Å3_per_formula_unit": 5.52, "static_permittivity_tensor": [[3.81, -0.51, -1.47], [-0.51, 6.72, -0.68], [-1.47, -0.68, 6.09]], "electronic_permittivity_tensor": [[2.19, -0.01, -0.13], [-0.01, 2.36, -0.03], [-0.13, -0.03, 2.35]], "born_charges_e": [{"site": "Sb1", "mean": 4.22, "tensor": [[3.78, -0.1, -0.85], [-0.13, 3.7, -0.55], [-0.79, 0.2, 5.17]]}, {"site": "Sb2", "mean": 4.19, "tensor": [[3.56, -0.18, -0.25], [-0.11, 5.35, 0.18], [-0.31, -0.44, 3.65]]}, {"site": "O1", "mean": -1.48, "tensor": [[-1.14, 0.38, 0.61], [0.36, -1.45, -0.61], [0.56, -0.56, -1.83]]}, {"site": "O2", "mean": -1.48, "tensor": [[-1.0, -0.29, 0.24], [-0.31, -2.14, 0.64], [0.3, 0.69, -1.31]]}, {"site": "F1", "mean": -1.11, "tensor": [[-0.78, 0.07, 0.54], [0.01, -0.63, 0.17], [0.54, 0.12, -1.91]]}, {"site": "F2", "mean": -0.75, "tensor": [[-0.53, 0.03, 0.07], [0.05, -0.91, -0.17], [0.1, -0.07, -0.82]]}, {"site": "F3", "mean": -1.15, "tensor": [[-0.89, 0.31, -0.11], [0.33, -1.97, 0.35], [-0.05, 0.12, -0.59]]}, {"site": "F4", "mean": -0.79, "tensor": [[-0.81, -0.1, -0.08], [-0.07, -0.64, 0.04], [-0.19, -0.06, -0.93]]}, {"site": "F5", "mean": -0.83, "tensor": [[-1.1, -0.18, -0.05], [-0.13, -0.62, -0.01], [0.01, -0.03, -0.76]]}, {"site": "F6", "mean": -0.81, "tensor": [[-1.08, 0.07, -0.11], [-0.01, -0.69, -0.03], [-0.15, 0.05, -0.67]]}], "infrared_active_frequencies_cm-1": [67, 100, 110, 139, 140, 157, 170, 183, 214, 226, 246, 267, 279, 310, 328, 383, 390, 418, 425, 478, 499, 630, 657, 675, 703, 829, 841], "permittivity_that_each_adds": [0.01, 0.03, 0.06, 0.08, 0.39, 0.29, 0.53, 0.27, 0.41, 0.04, 0.16, 0.12, 0.05, 0.05, 0.01, 0.08, 0.1, 0.17, 0.06, 0.04, 0.03, 0.02, 0.03, 0.02, 0.04, 0.07, 0.06], "other_optical_frequencies_cm-1": [52, 62, 87, 101, 122, 141, 159, 171, 178, 183, 202, 216, 239, 254, 278, 293, 307, 322, 359, 373, 466, 485, 495, 510, 635, 657, 677, 701, 779, 872], "highest_polar_longitudinal_frequency_cm-1": 881}, "structure": {"cell": {"a": 5.428, "b": 7.787, "c": 8.277, "alpha": 95.44, "beta": 115.02, "gamma": 100.42}, "sites": [["Sb", "2i", 0.0284, 0.0281, 0.2103], ["Sb", "2i", 0.0877, 0.3159, 0.5736], ["O", "2i", 0.0314, 0.7688, 0.6785], ["O", "2i", 0.1288, 0.8903, 0.3969], ["F", "2i", 0.0641, 0.8587, 0.0159], ["F", "2i", 0.184, 0.4475, 0.8003], ["F", "2i", 0.2336, 0.559, 0.5192], ["F", "2i", 0.3437, 0.1038, 0.9061], ["F", "2i", 0.4011, 0.1293, 0.2699], ["F", "2i", 0.4458, 0.2766, 0.6463]], "relaxed_in": "r²SCAN+rVV10", "starting_structure": "a calculated one from the Alexandria database"}, "ground_state": {"method": "r²SCAN+rVV10", "program": "dft", "energy_above_hull_meV_per_atom": 33, "magnetic_order": "none"}, "notes_on_the_results": {"notes": ["Light that passes straight through the layers has indices of 1.535 and 1.558, which differ by 0.023.", "For a field straight across the layers the static permittivity is 2.94. Of the 3.24 that the ions add to the mean permittivity, 0.53 comes from the vibration at 170 cm⁻¹ (kinetic energy 81% F and 17% Sb), 0.41 from that at 214 cm⁻¹ (61% F, 27% Sb and 12% O) and 0.39 from that at 140 cm⁻¹ (69% F, 18% Sb and 13% O). The polar vibrations' mean frequency, weighted by what each adds and taken over inverse squares, is 193 cm⁻¹. That leaves out those under 110 cm⁻¹, which together add only 0.04.", "The lowest optical vibration's kinetic energy is 48% F, 35% Sb and 18% O, and the highest one's 93% O.", "The structure's symmetry forbids piezoelectricity.", "The remaining notes are on the crystal's structure and ground state.", "The crystal's relaxation moved far from the starting structure.", "Another structure of this formula, one built by analogy with a form of IOF₃, in space group P2_12_12_1, whose strongest bonds, judged by their lengths, form a three-dimensional network, lies 27 meV per atom below the crystal."]}, "run_times": {"this_property": ["r²SCAN+rVV10 finite-difference Γ-point phonons with their ground state (20 atoms, 40 k-points): 7.5 min on 16 vCPUs (Intel Xeon).", "r²SCAN DFPT permittivity and Born charges with their ground state (20 atoms, 40 k-points, further k-points of its own for the field's response): 40 s on 16 vCPUs (AMD EPYC).", "Together these used 2.2 vCPU-hours."]}}